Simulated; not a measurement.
{"material": "amorphous SiO₂/largely crystalline HfO₂ with an oxide layer of 75% Ca and 25% V", "family": "dipole layers between amorphous silica and largely crystalline hafnia", "design": {"dopant": "Ca", "codopant": "V", "share": 25}, "added_cations_1e14_per_cm2": {"Ca": 5.44, "V": 1.81}, "method": "Learned potentials made this structure. NEP89 quenched the two films, and PET-MAD relaxed them, and then, with every mass set to 25 u, melted the middle of the stack at 5000 K, held it at 3200 K for 4.5 ps, cooled it to 1400 K in 9 ps and then to 100 K, and relaxed it. r²SCAN at 500 eV (PAW, Γ point, dipole correction) then relaxed it for up to 12 steps, towards 0.12 eV/Å. Atoms tagged 0 stayed where the potentials put them, and those tagged 2 moved as one body. The undoped stacks' and crystalline oxides' values were calculated beforehand in the DFT code, with the same PAW files. A threshold shift is the vacuum step of a blank, which is the same stack with a layer of HfO₂, less this stack's.", "check_against_measurements": "This method missed its check: for six elements, differences between mean shifts were 0.32 V off, where 0.25 was allowed and predicting no change gives 0.44. That supports a large change's direction, and not its size. The other quantities are unchecked. No measured shift was compared for Ca. No measured shift was compared for V.", "limits": "There is no silicon channel, gate metal or fixed charge, and the layer was put at the interface by hand. The potentials have no explicit long-range electrostatics. PET-MAD's energies favour large dipoles more than r²SCAN's do, so it probably exaggerates differences between layers. The slab's free faces can set its gap. The melt's height is fixed by an assumed volume for each oxide, which the added thickness mostly repeats.", "note": "This is one small glass. Its step scatters from glass to glass by 0.6 to 1.2 V, depending on the layer, so only the mean of many is a prediction. A state's shares are as the DFT code divides it among the atoms, and another division would give other shares.", "zero_of_the_shifts": "The blank only adds HfO₂ to HfO₂, which should shift nothing, yet its vacuum step lies 0.26 ± 0.05 V from that of the stack with no layer, for an unknown cause. So the zero of these shifts is unsure by about that much, and those from the blank were mostly more negative than the measured ones.", "threshold_shift_of_all_cells_V": {"mean": -0.585, "standard_error": 0.078, "cells": 127, "mean_from_the_stack_with_no_layer": -0.326}, "r2SCAN": {"vacuum_step_hafnia_less_silica_eV": -1.357, "slab_gap_eV": 2.539, "highest_filled_state_shares": {"O": 0.93, "Si": 0.0, "Hf": 0.06, "V": 0.0, "Ca": 0.01}, "lowest_empty_state_shares": {"O": 0.26, "Si": 0.0, "Hf": 0.02, "V": 0.71, "Ca": 0.01}, "threshold_shift_V": -0.012, "largest_force_left_eV_per_angstrom": 0.473, "dopants": {"Ca": {"effective_coordination_number": 4.92, "oxygen_bond_angstrom": 2.361, "share_of_its_oxygens_on_Si": 0.52, "share_of_its_oxygens_on_Hf": 0.52}, "V": {"effective_coordination_number": 3.76, "oxygen_bond_angstrom": 1.752, "share_of_its_oxygens_on_Si": 0.0, "share_of_its_oxygens_on_Hf": 0.62}}, "Si_O_Si_bridges": 45, "oxygens_on_one_Si": 7, "O_O_bonds": 0}, "structure_from_the_learned_potentials": {"cell_angstrom": [10.5, 10.5, 29.0], "elements": "O O Si O O O O Si Si O O Si O O O Si O O Si Si Si O O Si O O O Si O O Si Si O O O O O Si Si O O O Si Si O O Si O O Si O O O O O O O O O Si O Si Si O O O O Si Si O O Si Hf O O O Hf Hf O O O Hf O Hf O Hf Hf O O Hf Hf O O O O Hf O O O O Hf Hf O Hf Hf O O O O O O O O O Hf Hf Hf Hf O O O O O Hf O O Hf O O O O Hf O O O Hf Hf O O O Hf O O O V O Ca O O O O Ca O Ca O O Ca O V O O Ca Ca", "tags": "1000101110101100011011011111001100111011010100010001010111100101000010001122121211112122222221222112121221121122111212221221111111121222112212211111111111111111111", "positions_angstrom": [[8.304, 3.241, 13.381], [0.514, 7.755, 8.111], [7.578, 5.099, 6.15], [5.448, 2.96, 7.504], [10.162, 10.183, 11.716], [6.96, 9.418, 5.932], [9.545, 7.596, 12.194], [9.758, 3.357, 12.665], [2.537, 0.554, 9.582], [1.35, 4.02, 5.565], [0.049, 9.084, 14.204], [0.034, 3.964, 6.55], [1.077, 1.109, 10.015], [4.635, 9.091, 12.667], [3.249, 5.728, 5.795], [6.077, 6.374, 8.403], [7.47, 6.648, 5.576], [10.001, 6.215, 9.968], [9.889, 0.832, 10.43], [3.808, 7.034, 6.56], [5.173, 2.989, 11.174], [6.233, 1.842, 10.64], [5.039, 7.69, 5.731], [7.598, 8.402, 14.8], [1.432, 6.711, 11.764], [8.115, 0.296, 10.631], [4.265, 2.384, 12.283], [5.442, 5.748, 11.382], [6.71, 7.757, 7.836], [0.316, 5.029, 7.741], [6.681, 0.422, 9.882], [4.279, 9.347, 11.118], [4.504, 6.445, 7.934], [2.979, 3.756, 7.636], [0.43, 3.084, 13.766], [3.229, 0.053, 10.971], [9.937, 4.936, 12.211], [4.164, 3.02, 8.461], [10.345, 6.354, 11.549], [8.129, 9.438, 13.508], [4.05, 3.232, 5.313], [2.072, 6.104, 9.368], [5.555, 2.891, 5.897], [9.689, 9.094, 12.847], [9.461, 0.794, 8.744], [3.743, 1.508, 8.869], [9.966, 0.881, 7.214], [5.676, 9.74, 10.388], [0.534, 10.145, 6.901], [2.902, 4.169, 6.045], [2.411, 9.718, 8.641], [6.115, 6.262, 10.01], [6.595, 4.036, 5.385], [6.037, 4.282, 11.806], [0.008, 2.388, 6.937], [5.979, 8.218, 14.717], [5.874, 6.7, 12.64], [3.825, 5.655, 11.381], [3.553, 8.012, 10.544], [0.559, 6.25, 8.752], [9.084, 4.483, 5.984], [4.924, 7.767, 13.556], [1.488, 8.949, 7.555], [4.545, 3.717, 9.852], [8.576, 0.774, 6.404], [6.12, 1.372, 5.722], [6.996, 5.216, 7.685], [7.029, 0.372, 6.658], [2.71, 6.642, 10.757], [2.605, 8.134, 6.669], [6.599, 0.377, 8.283], [6.583, 7.89, 6.212], [0.249, 3.333, 16.007], [3.066, 9.008, 20.043], [6.577, 5.516, 23.679], [1.658, 0.268, 21.873], [4.268, 3.884, 19.489], [2.769, 9.014, 22.155], [5.837, 7.336, 17.901], [9.435, 3.766, 21.675], [3.874, 2.05, 17.1], [1.687, 5.478, 18.058], [8.274, 2.037, 19.902], [9.821, 3.678, 19.562], [4.135, 2.018, 23.644], [1.853, 8.866, 18.348], [0.183, 0.264, 23.26], [4.188, 0.268, 21.679], [9.384, 2.017, 23.635], [2.772, 2.017, 22.164], [8.019, 5.515, 22.152], [9.382, 5.52, 23.631], [6.579, 9.01, 23.68], [3.587, 2.006, 19.95], [1.326, 2.015, 23.687], [5.434, 0.262, 23.264], [4.186, 3.764, 21.68], [8.318, 7.156, 18.044], [8.717, 0.236, 17.977], [6.904, 3.763, 21.872], [4.47, 7.276, 19.545], [5.432, 7.262, 23.258], [0.988, 5.262, 16.042], [5.433, 3.763, 23.265], [8.021, 2.014, 22.157], [8.284, 5.553, 20.053], [2.969, 5.484, 19.985], [1.655, 3.765, 21.874], [5.561, 5.548, 19.743], [5.615, 8.957, 19.771], [9.433, 7.264, 21.668], [6.905, 0.264, 21.87], [0.327, 9.093, 19.645], [3.598, 4.575, 17.645], [7.571, 2.045, 17.793], [0.18, 3.765, 23.263], [7.139, 9.038, 18.275], [2.769, 5.517, 22.158], [1.325, 5.518, 23.681], [9.437, 0.269, 21.673], [0.356, 1.928, 19.789], [4.183, 7.263, 21.674], [6.578, 2.011, 23.684], [4.507, 0.193, 19.512], [0.558, 7.306, 17.806], [0.315, 5.521, 19.629], [9.756, 0.359, 19.678], [5.949, 3.356, 18.438], [8.465, 3.959, 18.029], [3.086, 7.244, 17.984], [0.722, 3.657, 17.969], [0.18, 7.265, 23.255], [8.285, 8.983, 19.97], [1.652, 7.266, 21.863], [4.135, 9.013, 23.63], [8.019, 9.014, 22.15], [7.033, 5.488, 18.334], [6.196, 0.48, 18.384], [6.903, 7.264, 21.862], [1.327, 9.012, 23.68], [9.657, 7.226, 19.52], [9.384, 9.016, 23.625], [4.134, 5.518, 23.635], [1.233, 10.171, 16.982], [5.063, 3.38, 16.417], [4.283, 3.679, 14.999], [10.475, 7.16, 15.495], [6.146, 4.982, 16.391], [9.125, 2.212, 16.262], [8.302, 6.95, 14.734], [3.447, 0.33, 15.101], [2.712, 2.224, 13.747], [9.671, 2.242, 11.411], [4.402, 6.505, 16.256], [1.57, 1.924, 15.819], [3.724, 7.038, 14.246], [7.548, 1.243, 12.655], [6.342, 2.302, 16.066], [2.831, 0.783, 16.523], [3.505, 10.13, 17.858], [7.861, 9.202, 16.176], [9.811, 0.074, 15.912], [7.074, 5.015, 14.153]]}, "structure_after_r2SCAN": {"cell_angstrom": [10.5, 10.5, 29.0], "elements": "O O Si O O O O Si Si O O Si O O O Si O O Si Si Si O O Si O O O Si O O Si Si O O O O O Si Si O O O Si Si O O Si O O Si O O O O O O O O O Si O Si Si O O O O Si Si O O Si Hf O O O Hf Hf O O O Hf O Hf O Hf Hf O O Hf Hf O O O O Hf O O O O Hf Hf O Hf Hf O O O O O O O O O Hf Hf Hf Hf O O O O O Hf O O Hf O O O O Hf O O O Hf Hf O O O Hf O O O V O Ca O O O O Ca O Ca O O Ca O V O O Ca Ca", "tags": "1000101110101100011011011111001100111011010100010001010111100101000010001122121211112122222221222112121221121122111212221221111111121222112212211111111111111111111", "positions_angstrom": [[8.397, 3.011, 13.167], [0.514, 7.755, 8.111], [7.578, 5.099, 6.15], [5.448, 2.96, 7.504], [10.349, 10.235, 11.514], [6.96, 9.418, 5.932], [9.509, 7.671, 11.842], [9.831, 3.271, 12.478], [2.526, 0.588, 9.53], [1.35, 4.02, 5.565], [0.27, 8.911, 13.832], [0.034, 3.964, 6.55], [1.106, 1.21, 9.864], [4.75, 9.269, 12.649], [3.249, 5.728, 5.795], [6.077, 6.374, 8.403], [7.47, 6.648, 5.576], [10.004, 6.043, 9.939], [9.894, 0.928, 10.371], [3.808, 7.034, 6.56], [5.439, 3.021, 11.027], [6.463, 2.18, 10.117], [5.039, 7.69, 5.731], [7.891, 8.396, 14.491], [1.393, 6.672, 11.769], [8.147, 0.456, 10.74], [4.952, 2.089, 12.225], [5.415, 5.84, 11.36], [6.71, 7.757, 7.836], [0.316, 5.029, 7.741], [6.795, 0.594, 9.866], [4.302, 9.496, 11.116], [4.504, 6.445, 7.934], [2.979, 3.756, 7.636], [0.59, 3.017, 13.479], [3.153, 0.154, 11.019], [9.804, 4.976, 12.29], [4.164, 3.02, 8.461], [10.309, 6.319, 11.501], [8.294, 9.472, 13.253], [4.05, 3.232, 5.313], [2.084, 6.204, 9.373], [5.555, 2.891, 5.897], [9.8, 9.116, 12.557], [9.461, 0.794, 8.744], [3.743, 1.508, 8.869], [9.966, 0.881, 7.214], [5.653, 10.026, 10.417], [0.534, 10.145, 6.901], [2.902, 4.169, 6.045], [2.411, 9.718, 8.641], [6.101, 6.338, 9.999], [6.595, 4.036, 5.385], [6.096, 4.396, 11.705], [0.008, 2.388, 6.937], [6.252, 8.344, 14.578], [5.89, 6.809, 12.577], [3.808, 5.73, 11.394], [3.547, 8.122, 10.636], [0.559, 6.25, 8.752], [9.084, 4.483, 5.984], [5.062, 7.945, 13.516], [1.488, 8.949, 7.555], [4.421, 3.701, 9.916], [8.576, 0.774, 6.404], [6.12, 1.372, 5.722], [6.996, 5.216, 7.685], [7.029, 0.372, 6.658], [2.695, 6.726, 10.779], [2.605, 8.134, 6.669], [6.599, 0.377, 8.283], [6.583, 7.89, 6.212], [0.722, 3.209, 15.654], [3.951, 8.86, 19.497], [7.513, 5.344, 23.14], [2.594, 0.096, 21.334], [5.139, 3.73, 18.955], [3.705, 8.843, 21.616], [6.777, 7.123, 17.463], [10.37, 3.594, 21.136], [4.512, 2.053, 16.636], [2.492, 5.348, 17.424], [9.2, 1.925, 19.336], [10.753, 3.516, 19.025], [5.07, 1.846, 23.104], [2.743, 8.747, 17.816], [1.118, 0.093, 22.721], [5.124, 0.097, 21.14], [10.319, 1.846, 23.095], [3.708, 1.846, 21.625], [8.955, 5.343, 21.612], [10.318, 5.349, 23.091], [7.514, 8.839, 23.14], [4.454, 1.847, 19.436], [2.262, 1.844, 23.148], [6.369, 0.09, 22.725], [5.121, 3.593, 21.141], [9.291, 6.976, 17.436], [9.524, 0.018, 17.558], [7.84, 3.592, 21.333], [5.356, 7.07, 19.044], [6.368, 7.091, 22.718], [1.346, 5.15, 15.641], [6.368, 3.592, 22.726], [8.956, 1.843, 21.618], [9.212, 5.368, 19.492], [3.894, 5.317, 19.464], [2.591, 3.594, 21.335], [6.466, 5.347, 19.229], [6.455, 8.802, 19.265], [10.368, 7.093, 21.129], [7.841, 0.092, 21.331], [1.256, 8.923, 19.175], [4.496, 4.488, 17.082], [8.357, 1.849, 17.326], [1.116, 3.594, 22.724], [7.98, 8.906, 17.86], [3.705, 5.346, 21.618], [2.26, 5.346, 23.142], [10.372, 0.098, 21.133], [1.278, 1.77, 19.306], [5.119, 7.091, 21.134], [7.513, 1.84, 23.144], [5.315, 0.028, 18.986], [1.441, 7.232, 17.285], [1.236, 5.375, 19.038], [10.712, 0.188, 19.145], [6.855, 3.204, 17.94], [9.489, 3.827, 17.376], [3.965, 7.094, 17.504], [1.714, 3.43, 17.48], [1.116, 7.093, 22.716], [9.202, 8.76, 19.472], [2.587, 7.094, 21.324], [5.071, 8.842, 23.091], [8.955, 8.843, 21.61], [7.956, 5.318, 17.82], [7.016, 0.34, 17.93], [7.839, 7.093, 21.323], [2.262, 8.841, 23.14], [10.576, 7.089, 18.984], [10.32, 8.844, 23.086], [5.069, 5.346, 23.096], [1.952, 10.206, 16.678], [5.831, 3.291, 15.89], [5.146, 3.683, 14.476], [10.632, 7.016, 15.32], [6.999, 4.778, 15.906], [9.69, 1.907, 15.77], [8.504, 6.921, 14.342], [4.101, 0.366, 14.62], [2.848, 1.686, 13.052], [9.876, 2.43, 11.105], [5.3, 6.383, 15.86], [2.133, 1.83, 15.26], [3.904, 7.285, 14.335], [7.005, 1.201, 13.275], [6.951, 2.012, 15.543], [3.484, 0.81, 16.06], [4.301, 10.08, 17.295], [8.412, 9.126, 15.825], [10.54, -0.09, 15.511], [7.525, 5.023, 13.594]]}, "run_times": ["melt and quench of 2 cells with the learned potential PET-MAD, 64 runs (163 atoms): 2,409 to 5,309 s each on 4 vCPUs (AMD EPYC, Intel Xeon).", "r²SCAN relaxation, 127 runs (163 atoms): 123 to 1,104 s each on 16 vCPUs (AMD EPYC, Intel Xeon).", "HSE06 single point, 4 runs (163 atoms): 705 to 958 s each on 16 vCPUs (AMD EPYC, Intel Xeon)."]}